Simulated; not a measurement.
{"formula": "MoRhIr2", "space_group": "Ama2", "property": "Bader charges", "method": {"name": "r²SCAN, with Bader's analysis of the density", "program": "our DFT code", "known_error": "In our tests on over 100 crystals, our DFT code's and VASP's mean charges of an element differed by 0.01 e in the median, and by about 0.3 e at most, in perchlorates, where our DFT code's match a calculation with all the electrons."}, "notes": ["A Bader charge is not an oxidation state: in a salt it's usually smaller, and in an alloy it also counts how the atoms share the space.", "Our own script averages the atoms' charges, and gives any maximum of the density on a bond between two like atoms of a non-metal or metalloid to those atoms.", "Electrons between the atoms, as in an electride, count as an atom's unless the density has a maximum there.", "The values leave out spin–orbit coupling."], "structure": {"cell": {"a": 4.373, "b": 9.513, "c": 5.483}, "sites": [["Mo", "4b", 0.25, 0.1673, 0], ["Rh", "4b", 0.25, 0.4173, 0.2525], ["Ir", "4b", 0.25, 0.1665, 0.502], ["Ir", "4b", 0.25, 0.4176, 0.7524]], "relaxed_in": "r²SCAN", "starting_structure": "a calculated one from the Open Quantum Materials Database"}, "values": {"mean_charges_e": {"Mo": 1.16, "Rh": -0.22, "Ir": -0.47}, "mean_basin_volumes_Å3": {"Mo": 11.8, "Rh": 13.9, "Ir": 15.6}}, "ground_state": {"method": "r²SCAN", "program": "our DFT code", "energy_above_hull_meV_per_atom": 0, "magnetic_order": "none"}, "run_times": {"this_property": ["Our DFT code, r²SCAN single point with Bader charges (8 atoms, 768 k-points): 25 s on 4 vCPUs (AMD EPYC)."]}}